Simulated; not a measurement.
{"formula": "Rb2LiPbI5", "space_group": "Cmc2_1", "property": "relaxed structure and formation energy", "method": {"name": "r²SCAN+rVV10", "program": "dft"}, "notes": ["The values with spin–orbit coupling rest on a further run, with no atom moved. All the others leave it out. In our tests on four compounds of Pb, formation energies lay 0.12 eV per atom below measured enthalpies on average without the coupling, and 0.03 below with it.", "The hull is built from a list of measured and predicted phases of these elements, in the same method. Most of those were relaxed by a learned potential and then loosely by DFT, which in a few left the potential's cell as it was.", "Without spin–orbit coupling, which lowers free atoms of Tl, Pb, Bi and Po, the cohesive energy is too high.", "A label such as Rb1 counts that element's sites, in the structure's order.", "The formation energy is relative to bcc Rb, bcc Li, fcc Pb and solid I₂.", "Our list of phases has no other structure of this formula, so none was compared.", "Without spin–orbit coupling, the gap in r²SCAN+rVV10 of a halide of Tl or Pb is typically about 10% too narrow.", "With spin–orbit coupling a gap in r²SCAN+rVV10 is usually too narrow, so it needn't be nearer the real one than the gap without."], "caution": "Some of these results are doubtful; see the notes after them.", "structure": {"cell": {"a": 4.782, "b": 20.639, "c": 14.822}, "sites": [["Rb", "4a", 0, 0.1097, 0], ["Rb", "4a", 0, 0.1257, 0.3636], ["Li", "4a", 0, 0.4472, 0.2555], ["Pb", "4a", 0, 0.2021, 0.6662], ["I", "4a", 0, 0.0439, 0.6614], ["I", "4a", 0, 0.2904, 0.0192], ["I", "4a", 0, 0.31, 0.3176], ["I", "4a", 0, 0.3545, 0.6798], ["I", "4a", 0, 0.5042, 0.4174]], "relaxed_in": "r²SCAN+rVV10", "before_relaxation": {"source": "a calculated one from the Alexandria database", "space_group": "Cmc2_1", "cell": {"a": 4.83, "b": 21.165, "c": 15.762}, "sites": [["Rb", "4a", 0, 0.1011, 0], ["Rb", "4a", 0, 0.1251, 0.3522], ["Li", "4a", 0, 0.439, 0.2406], ["Pb", "4a", 0, 0.2066, 0.6472], ["I", "4a", 0, 0.0513, 0.6483], ["I", "4a", 0, 0.2838, 0.005], ["I", "4a", 0, 0.3066, 0.2887], ["I", "4a", 0, 0.3563, 0.6704], ["I", "4a", 0, 0.4993, 0.3924]]}}, "values": {"formation_energy_eV_per_atom": -1.325, "energy_above_hull_meV_per_atom": 3, "cohesive_energy_eV_per_atom": 2.84, "band_gap_eV": 2.89, "gap_is_direct": false, "least_direct_gap_eV": 2.94, "density_g_per_cm3": 4.63, "volume_Å3_per_atom": 40.63, "magnetic_order": "none", "formation_energy_with_spin_orbit_eV_per_atom": -1.285, "band_gap_with_spin_orbit_eV": 2.2, "least_direct_gap_with_spin_orbit_eV": 2.2, "dimensions_of_bonding": 3, "is_polar": true, "nearest_neighbours_Å": {"Li–I": 2.67, "Pb–I": 3.15, "Rb–I": 3.56}, "neighbours": {"Rb1": "8 I at 3.57 to 3.97 Å", "Rb2": "7 I at 3.56 to 3.86 Å [2 more I at 4.61 to 4.73 Å]", "Li": "4 I (1 at 2.67, 2 at 2.77 and 1 at 2.98 Å) [LiI₄ tetrahedron, uneven bonds, angles 98 to 119°]", "Pb": "6 I at 3.15 to 3.29 Å [PbI₆ octahedron, angles 86 to 95°]", "I1": "2 Li at 2.77 Å (119° apart), 1 Pb at 3.27 Å and 1 Rb at 3.97 Å", "I2": "2 Pb at 3.24 Å (95° apart) and 3 Rb (1 at 3.74 and 2 at 3.75 Å)", "I3": "1 Li at 2.98 Å, 2 Pb at 3.29 Å and 3 Rb (1 at 3.86 and 2 at 3.97 Å)", "I4": "1 Pb at 3.15 Å and 4 Rb (2 at 3.65 and 2 at 3.66 Å)", "I5": "1 Li at 2.67 Å and 4 Rb (2 at 3.56 and 2 at 3.57 Å)"}, "lowest_mixture_of_other_formulas": [{"formula": "RbPbI3", "space_group": "Pnma", "share_of_atoms": 0.556, "formation_energy_eV_per_atom": -1.152, "structure_is_from": "the Materials Project"}, {"formula": "Rb2LiI3", "space_group": "Pnma", "share_of_atoms": 0.333, "formation_energy_eV_per_atom": -1.609, "structure_is_from": "Alexandria"}, {"formula": "LiI", "space_group": "Fm-3m", "share_of_atoms": 0.111, "formation_energy_eV_per_atom": -1.365, "structure_is_from": "the Materials Project"}], "energy_above_that_mixture_meV_per_atom": 3}, "notes_on_the_results": {"notes": ["DFT reaches this structure both by itself and after a learned potential has taken the relaxation's first steps. No distortion of lower symmetry was looked for, except any that an order of spins or orbitals brings, so the crystal may be unstable against one.", "The crystal's relaxation moved far from the starting structure.", "Through its 4 I, Li shares edges with 2 Pb, and corners with 2 Li (Li–I–Li 119°). Through its 6 I, Pb shares edges with 2 Li and 2 Pb. That count leaves out Rb.", "No moments survive from a start with parallel spins.", "The band gap is indirect, from a point near k = (0.25, 1, 0) to Γ. The least direct gap lies at Γ. Here k is in the reciprocal axes of the conventional cell."], "on_the_method": {"known_error": "On compounds with a large volume per atom in our tests, it missed measured formation enthalpies by 0.06 eV per atom and volumes by 1.7% on average. Its competing phases and elements may have used any of our builds. Put on one zero, their energies agreed within 0.13 meV per atom in nine of ten, but about one magnetic run in fifty ended in another state."}}, "run_times": {"relaxation_and_ground_state": ["The learned potential PET-MAD, first guess at the structure, which DFT may not use (18 atoms): 14 s on 4 vCPUs (AMD EPYC).", "r²SCAN+rVV10 single point, 2 runs (18 atoms, 20 k-points, spin-polarised): 26 to 32 s each on 16 vCPUs (Intel Xeon).", "r²SCAN+rVV10 single point (18 atoms, 10 k-points): 12 s on 4 vCPUs (AMD EPYC).", "r²SCAN+rVV10 relaxation, 4 runs (18 atoms): from 9 s (10 k-points, 2 steps) to 40 s (20 k-points, 7 steps) on 16 vCPUs (Intel Xeon), summing to 1.7 min.", "r²SCAN+rVV10 single point with band energies, 3 runs (18 atoms, 20 k-points): from 16 s (bands at 7 k-points) to 21 s (bands at 15 k-points) on 16 vCPUs (Intel Xeon), summing to 56 s.", "r²SCAN+rVV10+SOC single point with band energies, 2 runs (18 atoms, 10 k-points): 37 s (with a search for the band edges over many further k-points) and 87 s (bands at 8 k-points) on 16 vCPUs (Intel Xeon).", "Together these used 92 vCPU-minutes."]}}